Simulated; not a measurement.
{"material": "amorphous B₆₉Ca₃₁ oxide", "nominal_atomic_percent": {"B": 29.42, "Ca": 13.22, "O": 57.36}, "how_its_cells_were_made": "The learned potential PET-MAD-S 1.6 cooled 6 melts of about 102 atoms (starting temperature 2600 to 3100 K) at 70 to 86 K/ps, with its pressure corrected to DFT's, to 45% of their starting temperature, and then to 300 K in a few ps. VASP, in r²SCAN+rVV10 without spin, then relaxed each glass's atoms and volume at 0 K. Springs kept the hot anions from pairing. So fast a quench leaves more disorder than a real glass has, and the composition may really crystallise or unmix.", "cell": "Number 6 of 6. One cell's values scatter about the glass's.", "atoms_in_the_cell": {"B": 30, "Ca": 14, "O": 59}, "structure": {"method": "A learned potential's quench, last relaxed in r²SCAN+rVV10 by our DFT code.", "cubic_cell_side_angstrom": 10.722, "positions_angstrom": {"B": [[3.14, 9.86, 5.16], [6.92, 7.52, 1.87], [4.98, 4.88, 6.72], [2.52, 0.81, 0.88], [6.74, 10.22, 6.76], [9.97, 2.91, 1.03], [3.74, 2.25, 2.32], [0.07, 7.79, 4.34], [8.15, 1.46, 6.77], [7.34, 6.32, 9.76], [6.24, 1.35, 8.26], [0.85, 6.33, 0.54], [6.61, 9.04, 0.73], [3.09, 5.43, 0.38], [4.39, 1.44, 5.41], [8.66, 3.23, 3.82], [4.46, 4.59, 2.38], [6.37, 2.08, 4.01], [9.52, 6.37, 5.96], [8.17, 4.47, 0.26], [6.21, 10.58, 2.69], [5.23, 9.5, 4.82], [2.05, 0.75, 3.35], [0.55, 7.63, 6.98], [2.69, 8.71, 7.37], [7.45, 9.65, 9.2], [1.89, 9.53, 10.45], [10.34, 2.41, 7.24], [10.66, 2.1, 3.09], [3.4, 3.13, 7.08]], "Ca": [[8.25, 4.23, 7.9], [7.44, 1.39, 0.16], [1.45, 5.06, 8.36], [1.66, 8.62, 2.48], [4.4, 7.7, 10.1], [3.28, 6.46, 4.94], [3.55, 0.58, 8.32], [0.11, 10.47, 5.52], [6.75, 7.33, 7.25], [10.54, 0.53, 9.41], [6.76, 5.33, 4.48], [5.05, 4.01, 9.62], [9.69, 7.91, 10.23], [9.37, 6.13, 2.57]], "O": [[6.14, 9.25, 5.88], [4.55, 5.39, 3.41], [3.4, 1.86, 1.03], [7.52, 1.84, 7.97], [9.12, 4.45, 3.93], [3.16, 1.69, 3.4], [4.7, 3.21, 2.49], [6.44, 10.35, 1.35], [5.58, 1.67, 9.37], [5.73, 0.41, 7.39], [3.57, 8.92, 8.35], [9.33, 2.07, 3.48], [0.31, 1.25, 7.34], [5.44, 2.18, 5.01], [9.66, 7.02, 4.76], [9.14, 2.33, 6.39], [10.61, 8.75, 6.94], [2.3, 0.27, 10.35], [7.19, 6.64, 2.81], [1.86, 0.28, 1.95], [9.24, 4.1, 1.09], [10.49, 3.55, 7.92], [6.03, 6.21, 9.46], [5.85, 4.15, 7.43], [3.24, 5.6, 9.78], [0.17, 7.21, 1.34], [10.52, 8.99, 3.81], [8.31, 5.85, 6.27], [6.46, 1.18, 3.0], [5.81, 9.63, 3.54], [0.41, 6.05, 10.03], [7.27, 3.09, 4.07], [7.44, 3.64, 10.23], [7.86, 8.36, 1.19], [4.22, 4.94, 1.04], [7.78, 0.35, 6.11], [6.43, 9.14, 10.01], [2.23, 10.28, 4.16], [9.65, 1.93, 0.19], [2.47, 9.76, 6.45], [8.49, 10.29, 9.76], [2.0, 5.75, 1.13], [5.24, 6.07, 6.12], [2.7, 8.75, 0.43], [4.33, 0.09, 5.19], [3.48, 1.95, 6.31], [1.96, 7.51, 7.22], [3.07, 3.01, 8.36], [0.71, 9.29, 9.89], [3.99, 8.7, 4.83], [7.34, 9.44, 7.85], [0.29, 2.78, 1.95], [0.81, 1.38, 3.83], [7.95, 5.82, 0.25], [10.65, 6.36, 6.83], [8.24, 6.79, 8.88], [1.29, 7.19, 4.28], [3.63, 4.4, 6.5], [5.72, 7.98, 1.3]]}}, "density": {"method": "The volume that VASP's r²SCAN+rVV10 gave after the learned potential's quench.", "known_error": "It was 4% from the measured density (root mean square) in 45 oxide glasses and dense films.", "g_per_cm3": 2.46}, "thermal_conductivity": {"method": "Calculated by the harmonic theory of Allen and Feldman, in r²SCAN+rVV10 without spin, by our plane-wave PAW DFT code. That relaxed the cell's atoms again at its volume, to 0.003 eV/Å, and found its force constants by perturbation theory, at 500 eV and Γ. They were interpolated to 4×4×4 wavevectors, with the long-ranged forces of the Born charges. A mode's diffusivity sums its couplings to the others by the heat flux, and we gave that sum's delta function a Gaussian's standard deviation of 1.6 meV, which is four spacings of the lower half of the modes. The modes have Bose–Einstein statistics, and the structure is frozen at every temperature. Anharmonicity, the long free paths of sound waves, any electrons' heat and a film's interfaces are left out.", "known_error": "It usually reads low, and it failed its check on films. For about 55 bulk oxide glasses at room temperature, it gave a median 0.8 of the measured value, and 0.65 to 1.1 for eight in ten. About a quarter of those were measured as diffusivities, which we multiplied by our own heat capacities. For 19 oxide and nitride films the median was 0.8 too, but that range was 0.5 to 1.6, and it predicted the changes between one laboratory's films no better than assuming none. In–Zn and In–Ga–Zn oxides read 0.45 to 0.75, and no oxide of Hf or Zr could be checked. Other temperatures are nearly unchecked, and the cold values can be much lower still, as Si₃N₄'s was at 100 K.", "cautions": ["Some of these results are doubtful; see the notes after them."], "at_300_k_w_per_m_k": 0.677, "along_x_y_and_z_at_300_k_w_per_m_k": [0.688, 0.667, 0.676], "by_temperature_w_per_m_k": {"100 K": 0.397, "150 K": 0.513, "200 K": 0.586, "250 K": 0.638, "300 K": 0.677, "400 K": 0.734, "500 K": 0.774, "600 K": 0.803}, "notes_on_the_results": {"cautions": ["In this cell, some interpolated modes away from Γ are imaginary, and are left out."]}}, "dielectric_response": {"method": "Perturbation theory in r²SCAN+rVV10 by our DFT code, on a shifted 2×2×2 mesh, with the ions' part from the harmonic modes at Γ. One soft mode can dominate that part in a cell.", "known_error": "These weren't themselves checked against measurements. In 356 oxide cells both constants were a median 2% above those of a method in VASP, whose static constant erred by about 25% against measured oxides. That one was 1.6 to 1.8 times too high for five of nine films with much La or Zr, and only 0.4 to 0.6 of the four highest measured constants, those of Nb₂O₅, SrTa₂O₆, LaLuO₃ and a bismuth borate.", "electronic_dielectric_constant": 2.54, "static_dielectric_constant": 6.88, "mean_born_charges_e": {"B": 2.14, "Ca": 2.37, "O": -1.65}}, "run_times": ["r²SCAN+rVV10 relaxation, perturbation theory with a field and Allen–Feldman sums in our DFT code (103 atoms): 413 s on 16 vCPUs (AMD EPYC)."]}